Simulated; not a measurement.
{"material": "Tl(0001) on Ti₂N(110) (anti-rutile structure)", "family": "metal films on conducting carbides and nitrides", "design": {"metal": "Tl(0001)", "substrate": "Ti2N(110)"}, "interface": "Tl(0001) on Ti₂N(110) (anti-rutile structure)", "metal_structure": "hcp", "model": "A clean film on a clean face, at 0 K. It is strained to a common cell with at least six of its atoms to a layer, and never to a smaller one or a multiple of that, even where the two lattices match, so it usually meets the face at many different sites. The work of adhesion is the work to part them, or twice the metal's surface energy if that is less. The contact angle follows from it by the Young–Dupré equation.", "method": "r²SCAN+rVV10 with PAW at 450 eV, in the DFT code. The learned potential PET-MAD searched for the face's reconstruction and the film's placing, and DFT relaxed the lowest that it found, with the ceramic's lower half held and the film's outer layers rigid. There is no dipole correction. Each material's crystal and surface energy, and an insulator's band edges, were calculated once beforehand, and aren't among this design's timed runs.", "check_against_measurements": {"summary": "The work of adhesion was compared with published wetting, mostly read at second hand (Samsonov 1980, Xiao 1996, Nicholas 1998, Frage 2002, and others). Nearly all is of liquid drops, whose works were divided by 0.78, the median ratio of the liquids' measured tensions to the calculated surface energies. Only six pairs on these crystals were scored, too few for a verdict. Changes between Ag, Cu, Co and Ni on TiN were 0.89 J/m² off, against 1.68 for predicting none. The one change of substrate was 2.7 J/m² off, against a single doubtful angle for Co on ZrN, so the least change is supported only for a change of metal. On TiN and TiC, Ag, Cu, Co and Sn came out 0.5 to 1.2 J/m² too high. Pairs that reacted in the laboratory or were disputed were left out, though some are allowed here, such as Co on TiC. The angle was not scored, and the height is unchecked. Those six are all on the rock salt structure. Two that were found later, Cu on Mo₂C and Ag on Ti₂SnC, were missed by 0.1 and 0.2 J/m². The second was calculated to wet fully, so its value is just twice silver's surface energy. The other structures are unchecked, as are films of Sb, Bi and compounds.", "properties": {"work of adhesion": {"bar": "missed, with an error in a change of 1.30 J/m² where at most 0.45 was allowed, on 4 independent changes where 8 were needed", "least_change_taken_as_resolved": "1.5 J/m²"}}}, "caution": "Some of these results are doubtful; see the notes after them.", "work_of_adhesion_J_per_m2": 0.94, "work_to_part_J_per_m2": 2.14, "work_to_part_before_sides_relax_J_per_m2": 2.48, "work_to_part_by_PET_MAD_J_per_m2": 1.66, "given_back_as_sides_relax_J_per_m2": {"film": 0.28, "ceramic": 0.06}, "contact_angle_degrees": 0, "metal_surface_energy_J_per_m2": 0.47, "ceramic_surface_energy_mean_of_both_faces_J_per_m2": 2.87, "first_layer_above_highest_ceramic_atom_angstrom": 1.66, "first_layer_to_nearest_ceramic_atom": {"Tl–Ti": {"least_angstrom": 2.91, "mean_angstrom": 2.96, "film_atoms": 10, "film_atoms_near_the_least": 10, "near_means_within_angstrom": 0.35}, "Tl–N": {"least_angstrom": 3.45, "mean_angstrom": 3.57, "film_atoms": 10, "film_atoms_near_the_least": 10, "near_means_within_angstrom": 0.35}}, "in_the_top_angstrom_of_a_cell_of_the_bare_face": "1 Ti", "area_angstrom2": 105.1, "film_principal_strains": [0.0579, -0.0574], "angle_as_laid_between_film_shortest_in_plane_bond_and_face_shortest_repeat_degrees": 24.8, "k_mesh": [4, 2, 1], "crystals": ["Ti₂N is indexed in P42/mnm, with a = 4.925 Å, c = 3.019 Å, as DFT relaxed it. It started from the Crystallography Open Database's entry 1100031, which PET-MAD relaxed first."], "structure_relaxed_by_PET_MAD": {"cell_angstrom": [[-6.965, 0.0, 0.0], [0.0, -15.093, 0.0], [0.0, 0.0, 30.869]], "elements": ["Ti", "Ti", "Ti", "Ti", "Ti", "N", "N", "N", "N", "N", "Ti", "Ti", "Ti", "Ti", "Ti", "Ti", "Ti", "Ti", "Ti", "Ti", "N", "N", "N", "N", "N", "Ti", "Ti", "Ti", "Ti", "Ti", "Ti", "Ti", "Ti", "Ti", "Ti", "Ti", "Ti", "Ti", "Ti", "Ti", "Ti", "Ti", "Ti", "Ti", "Ti", "N", "N", "N", "N", "N", "N", "N", "N", "N", "N", "Ti", "Ti", "Ti", "Ti", "Ti", "Ti", "Ti", "Ti", "Ti", "Ti", "N", "N", "N", "N", "N", "Ti", "Ti", "Ti", "Ti", "Ti", "Ti", "Ti", "Ti", "Ti", "Ti", "N", "N", "N", "N", "N", "Ti", "Ti", "Ti", "Ti", "Ti", "Tl", "Tl", "Tl", "Tl", "Tl", "Tl", "Tl", "Tl", "Tl", "Tl", "Tl", "Tl", "Tl", "Tl", "Tl", "Tl", "Tl", "Tl", "Tl", "Tl", "Tl", "Tl", "Tl", "Tl", "Tl", "Tl", "Tl", "Tl", "Tl", "Tl", "Tl", "Tl", "Tl", "Tl", "Tl", "Tl", "Tl", "Tl", "Tl", "Tl"], "positions_angstrom": [[-3.482, -12.077, 5.5], [-3.482, -9.058, 5.5], [-3.482, -6.04, 5.5], [-3.482, -3.021, 5.5], [-3.482, -0.002, 5.5], [-3.484, -10.567, 6.791], [-3.484, -7.548, 6.791], [-3.484, -4.53, 6.791], [-3.484, -1.511, 6.791], [-3.484, -13.586, 6.791], [-5.59, -10.567, 6.793], [-5.59, -7.548, 6.793], [-5.59, -4.53, 6.793], [-5.59, -1.511, 6.793], [-5.59, -13.586, 6.793], [-1.378, -10.567, 6.791], [-1.378, -7.548, 6.791], [-1.378, -4.53, 6.791], [-1.378, -1.511, 6.791], [-1.378, -13.585, 6.791], [-0.001, -12.076, 6.722], [-0.001, -9.058, 6.722], [-0.001, -6.039, 6.722], [-0.001, -3.02, 6.722], [-0.001, -0.002, 6.722], [-3.483, -12.076, 8.202], [-3.483, -9.057, 8.202], [-3.483, -6.038, 8.202], [-3.483, -3.02, 8.202], [-3.483, -0.001, 8.202], [-0.001, -12.075, 8.864], [-0.001, -9.056, 8.864], [-0.001, -6.037, 8.864], [-0.001, -3.019, 8.864], [-0.001, -0.0, 8.864], [-2.067, -10.565, 10.272], [-2.067, -7.546, 10.272], [-2.067, -4.528, 10.272], [-2.067, -1.509, 10.272], [-2.067, -13.584, 10.272], [-4.898, -10.565, 10.272], [-4.898, -7.546, 10.272], [-4.898, -4.528, 10.272], [-4.898, -1.509, 10.272], [-4.898, -13.584, 10.272], [0.0, -10.565, 10.272], [0.0, -7.546, 10.272], [0.0, -4.528, 10.272], [0.0, -1.509, 10.272], [0.0, -13.584, 10.272], [-3.482, -12.074, 10.272], [-3.482, -9.056, 10.272], [-3.482, -6.037, 10.272], [-3.482, -3.019, 10.272], [-3.482, 0.0, 10.272], [0.0, -12.074, 11.671], [0.004, -9.056, 11.67], [-0.003, -6.037, 11.67], [0.006, -3.018, 11.67], [0.004, 0.0, 11.67], [-3.48, -12.075, 12.358], [-3.484, -9.057, 12.361], [-3.477, -6.041, 12.362], [-3.48, -3.024, 12.358], [-3.479, -0.003, 12.353], [-3.487, -10.568, 13.797], [-3.484, -7.548, 13.802], [-3.479, -4.535, 13.799], [-3.484, -1.517, 13.793], [-3.478, -13.583, 13.793], [-5.588, -10.565, 13.752], [-5.583, -7.549, 13.72], [-5.577, -4.534, 13.708], [-5.586, -1.512, 13.755], [-5.576, -13.583, 13.701], [-1.387, -10.565, 13.71], [-1.381, -7.546, 13.735], [-1.375, -4.53, 13.752], [-1.384, -1.512, 13.7], [-1.374, -13.584, 13.755], [0.002, -12.074, 13.767], [0.001, -9.057, 13.763], [0.001, -6.039, 13.763], [0.007, -3.023, 13.765], [0.006, -0.001, 13.764], [-3.486, -12.078, 15.149], [-3.471, -9.061, 15.159], [-3.508, -6.042, 15.17], [-3.459, -3.022, 15.146], [-3.474, -0.004, 15.121], [-12.136, -10.617, 17.078], [-8.267, -10.661, 16.81], [-5.861, -13.688, 16.771], [-9.078, -13.652, 17.256], [-7.932, -16.571, 16.744], [-5.602, -19.532, 16.817], [-11.638, -16.579, 17.324], [-8.683, -19.599, 17.029], [-5.518, -7.558, 16.867], [-8.54, -7.576, 16.922], [-12.47, -8.976, 19.869], [-9.002, -9.0, 19.793], [-6.98, -12.043, 19.611], [-10.443, -11.912, 19.639], [-8.305, -15.143, 19.889], [-6.368, -18.014, 19.726], [-11.793, -14.865, 19.91], [-9.844, -18.069, 19.73], [-7.324, -21.12, 19.665], [-10.804, -21.148, 19.374], [-10.923, -10.047, 22.61], [-7.44, -10.047, 22.61], [-5.351, -13.065, 22.61], [-8.833, -13.065, 22.61], [-6.744, -16.084, 22.61], [-4.654, -19.102, 22.61], [-10.226, -16.084, 22.61], [-8.137, -19.102, 22.61], [-6.047, -7.028, 22.61], [-9.53, -7.028, 22.61], [-11.155, -8.034, 25.369], [-7.672, -8.034, 25.369], [-5.583, -11.053, 25.369], [-9.065, -11.053, 25.369], [-6.976, -14.072, 25.369], [-4.886, -17.09, 25.369], [-10.458, -14.072, 25.369], [-8.369, -17.09, 25.369], [-6.28, -20.109, 25.369], [-9.762, -20.109, 25.369]]}, "structure_relaxed_by_DFT": {"cell_angstrom": [[-6.965, 0.0, 0.0], [0.0, -15.093, 0.0], [0.0, 0.0, 30.869]], "elements": ["Ti", "Ti", "Ti", "Ti", "Ti", "N", "N", "N", "N", "N", "Ti", "Ti", "Ti", "Ti", "Ti", "Ti", "Ti", "Ti", "Ti", "Ti", "N", "N", "N", "N", "N", "Ti", "Ti", "Ti", "Ti", "Ti", "Ti", "Ti", "Ti", "Ti", "Ti", "Ti", "Ti", "Ti", "Ti", "Ti", "Ti", "Ti", "Ti", "Ti", "Ti", "N", "N", "N", "N", "N", "N", "N", "N", "N", "N", "Ti", "Ti", "Ti", "Ti", "Ti", "Ti", "Ti", "Ti", "Ti", "Ti", "N", "N", "N", "N", "N", "Ti", "Ti", "Ti", "Ti", "Ti", "Ti", "Ti", "Ti", "Ti", "Ti", "N", "N", "N", "N", "N", "Ti", "Ti", "Ti", "Ti", "Ti", "Tl", "Tl", "Tl", "Tl", "Tl", "Tl", "Tl", "Tl", "Tl", "Tl", "Tl", "Tl", "Tl", "Tl", "Tl", "Tl", "Tl", "Tl", "Tl", "Tl", "Tl", "Tl", "Tl", "Tl", "Tl", "Tl", "Tl", "Tl", "Tl", "Tl", "Tl", "Tl", "Tl", "Tl", "Tl", "Tl", "Tl", "Tl", "Tl", "Tl"], "positions_angstrom": [[-3.482, -12.077, 5.5], [-3.482, -9.058, 5.5], [-3.482, -6.04, 5.5], [-3.482, -3.021, 5.5], [-3.482, -0.002, 5.5], [-3.484, -10.567, 6.791], [-3.484, -7.548, 6.791], [-3.484, -4.53, 6.791], [-3.484, -1.511, 6.791], [-3.484, -13.586, 6.791], [-5.59, -10.567, 6.793], [-5.59, -7.548, 6.793], [-5.59, -4.53, 6.793], [-5.59, -1.511, 6.793], [-5.59, -13.586, 6.793], [-1.378, -10.567, 6.791], [-1.378, -7.548, 6.791], [-1.378, -4.53, 6.791], [-1.378, -1.511, 6.791], [-1.378, -13.585, 6.791], [-0.001, -12.076, 6.722], [-0.001, -9.058, 6.722], [-0.001, -6.039, 6.722], [-0.001, -3.02, 6.722], [-0.001, -0.002, 6.722], [-3.483, -12.076, 8.202], [-3.483, -9.057, 8.202], [-3.483, -6.038, 8.202], [-3.483, -3.02, 8.202], [-3.483, -0.001, 8.202], [-0.001, -12.075, 8.864], [-0.001, -9.056, 8.864], [-0.001, -6.037, 8.864], [-0.001, -3.019, 8.864], [-0.001, -0.0, 8.864], [-2.067, -10.565, 10.272], [-2.067, -7.546, 10.272], [-2.067, -4.528, 10.272], [-2.067, -1.509, 10.272], [-2.067, -13.584, 10.272], [-4.898, -10.565, 10.272], [-4.898, -7.546, 10.272], [-4.898, -4.528, 10.272], [-4.898, -1.509, 10.272], [-4.898, -13.584, 10.272], [0.0, -10.565, 10.272], [0.0, -7.546, 10.272], [0.0, -4.528, 10.272], [0.0, -1.509, 10.272], [0.0, -13.584, 10.272], [-3.482, -12.074, 10.272], [-3.482, -9.056, 10.272], [-3.482, -6.037, 10.272], [-3.482, -3.019, 10.272], [-3.482, 0.0, 10.272], [-0.003, -12.074, 11.66], [-0.001, -9.054, 11.659], [-0.004, -6.037, 11.66], [0.004, -3.018, 11.664], [0.002, -0.001, 11.663], [-3.478, -12.072, 12.358], [-3.486, -9.053, 12.358], [-3.476, -6.036, 12.359], [-3.487, -3.016, 12.36], [-3.482, 0.001, 12.358], [-3.487, -10.561, 13.782], [-3.483, -7.546, 13.785], [-3.479, -4.528, 13.78], [-3.484, -1.508, 13.789], [-3.475, -13.579, 13.78], [-5.597, -10.559, 13.719], [-5.592, -7.544, 13.705], [-5.588, -4.526, 13.697], [-5.598, -1.505, 13.766], [-5.584, -13.58, 13.688], [-1.377, -10.564, 13.7], [-1.372, -7.543, 13.715], [-1.37, -4.528, 13.727], [-1.377, -1.508, 13.69], [-1.364, -13.578, 13.746], [0.002, -12.071, 13.767], [-0.003, -9.054, 13.772], [0.001, -6.033, 13.771], [0.002, -3.021, 13.776], [-0.0, 0.004, 13.774], [-3.496, -12.068, 15.133], [-3.478, -9.055, 15.142], [-3.501, -6.038, 15.136], [-3.461, -3.022, 15.133], [-3.475, 0.008, 15.129], [-12.334, -10.587, 16.837], [-8.392, -10.567, 16.712], [-5.687, -13.636, 16.655], [-8.742, -13.584, 16.96], [-8.144, -16.58, 16.653], [-5.52, -19.591, 16.742], [-12.018, -16.58, 17.065], [-8.6, -19.6, 16.881], [-5.5, -7.555, 16.745], [-8.522, -7.535, 16.79], [-12.33, -8.922, 19.634], [-8.814, -8.989, 19.63], [-6.912, -12.002, 19.429], [-10.398, -11.839, 19.248], [-8.147, -15.089, 19.611], [-6.486, -18.013, 19.492], [-11.578, -14.8, 19.622], [-9.967, -17.938, 19.377], [-7.23, -21.125, 19.433], [-10.691, -21.117, 19.259], [-10.957, -10.086, 22.283], [-7.474, -10.086, 22.283], [-5.385, -13.104, 22.283], [-8.867, -13.104, 22.283], [-6.778, -16.123, 22.283], [-4.688, -19.142, 22.283], [-10.26, -16.123, 22.283], [-8.171, -19.142, 22.283], [-6.081, -7.067, 22.283], [-9.564, -7.067, 22.283], [-11.189, -8.074, 25.041], [-7.706, -8.074, 25.041], [-5.617, -11.092, 25.041], [-9.099, -11.092, 25.041], [-7.01, -14.111, 25.041], [-4.92, -17.129, 25.041], [-10.492, -14.111, 25.041], [-8.403, -17.129, 25.041], [-6.314, -20.148, 25.041], [-9.796, -20.148, 25.041]]}, "work_of_adhesion_is_capped": "The calculated work to part is larger than the metal's own work of cohesion, so the work of adhesion is the latter. The work to part is the interface's, and a margin of under about 0.1 J/m² doesn't settle which would break first.", "notes_on_the_results": {"warnings": ["The first layer's atoms have moved sideways against one another by 0.9 Å in rms, so that layer has turned or rearranged under the rest of the film, and the results are for that structure. In PET-MAD this placing takes 1.66 J/m² to part, against a median of 1.66 for all 16.", "Relaxed from where they part, the two sides would give 2.19 J/m². The work to part is less, since a side lies lower when it's relaxed as it was first made."]}, "run_times": ["search of a film's placings with PET-MAD (130 atoms): 92 s on 16 vCPUs (AMD EPYC).", "r²SCAN+rVV10 relaxation of a slab, 5 runs (40 to 130 atoms): 63 to 636 s each on 16 vCPUs (AMD EPYC, Intel Xeon)."]}